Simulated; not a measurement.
{"formula": "TiNI", "space_group": "Pmmn", "property": "self-trapping of a carrier as a small polaron", "of": {"carrier": "hole"}, "method": {"name": "r²SCAN+rVV10 supercell at one k-point, searched from several distortions in PBEsol, with the carrier's self-interaction avoided by taking its energy from an orbital of the distorted, neutral cell and its forces from a run with a twentieth of it", "program": "VASP 6.6.1, with our DFT code for the permittivities", "known_error": "In 34 cases in oxides and halides, of which only three were free holes, it agreed with measurement on whether a carrier traps itself."}, "notes": ["A starting distortion around a single atom was calculated for I, Ti and N.", "The values leave out spin–orbit coupling."], "caution": "The crystal's structure or ground state is in some doubt; see the notes after the results.", "structure": {"origin_choice": 2, "cell": {"a": 3.521, "b": 3.928, "c": 9.026}, "sites": [["Ti", "2a", 0.25, 0.25, 0.0777], ["N", "2b", 0.25, 0.75, 0.0342], ["I", "2b", 0.25, 0.75, 0.6796]], "relaxed_in": "r²SCAN+rVV10", "starting_structure": "a measured one from the Crystallography Open Database"}, "values": {"trapping_energy_eV": 0.0}, "ground_state": {"method": "r²SCAN+rVV10", "program": "our DFT code", "energy_above_hull_meV_per_atom": 0, "magnetic_order": "none"}, "notes_on_the_results": {"notes": ["The supercell has 48 atoms, and its images lie 10.6 Å apart. In that cell, at one mean-value k-point, away from Γ, VASP relaxed five starting distortions with PBEsol, in which none bound the hole, and then the likeliest of them with r²SCAN+rVV10. In r²SCAN+rVV10, at that k-point, the undistorted cell's highest filled orbital is 65% on I, 29% on Ti and 6% on N, counting only what lies within spheres about the atoms.", "No self-trapped hole was found. From the likeliest starting structure it spread too far to count as localised in both functionals, even when the forces that it exerts on the atoms were artificially increased. So the trapping energy is given as 0. A large polaron, wider than the cell, isn't ruled out.", "The remaining notes are on the crystal's structure and ground state.", "In r²SCAN+rVV10, a gap as narrow as this crystal's is often half the real one, or less."]}, "run_times": {"this_property": ["Our DFT code, r²SCAN single point, 2 runs (6 atoms): 8 s (80 k-points) and 13 s (720 k-points) on 4 vCPUs (AMD EPYC).", "Our DFT code, r²SCAN single point with band energies (6 atoms, 336 k-points, bands at 303 k-points): 7 s on 16 vCPUs (AMD EPYC).", "Our DFT code, r²SCAN single point with band energies, 2 runs (6 atoms, 336 k-points): 9 s (bands at 4 k-points) and 14 s (bands at 15 k-points) on 4 vCPUs (AMD EPYC).", "Our DFT code, r²SCAN DFPT permittivity and Born charges with their ground state (6 atoms, 64 k-points): 3.2 min on 4 vCPUs (AMD EPYC).", "Our DFT code, r²SCAN DFPT Γ-point phonons with their ground state (6 atoms, 64 k-points): 6.9 min on 4 vCPUs (AMD EPYC)."]}}